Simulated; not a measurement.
{"formula": "MgBeTe2", "space_group": "P-4m2", "property": "orbital make-up of the electronic states", "method": {"name": "r²SCAN+rVV10, with Löwdin's projections of the states", "program": "our DFT code", "known_error": "In our tests on 61 crystals, our DFT code and VASP agreed within 0.05 eV on a centre and 1 point on a share nine times in ten, but another choice of orbitals often changes a share by 10 to 60% of itself, and typically moves a centre by 0.1 eV, or by 0.3 for an early metal's d and 0.7 for a metal's p."}, "notes": ["Our DFT code projects the states on free atoms' orbitals, made orthogonal by Löwdin's method, and our own script averages over energy, so counts and shares are approximate.", "A shell's centre is the mean energy of the middle 80% of its filled states, over all its element's atoms, and its marks are the means around their 10% and 90% points. Its count includes its share of the bonds, so a formally empty shell has one too.", "Energies are from the valence-band top, and states are counted down to −17 eV. A shell may have gaps between its marks, so its centre is a mean and needn't be a level. Weight in a distant band can pull a mark far out, and the centre too.", "The shares of the highest filled and the lowest empty state are means over any states that are degenerate with them. Those within 0.3 eV can differ, since a flatter band nearby can outweigh that state.", "These states are calculated without spin–orbit coupling, which would split Te 5p.", "The remaining notes are on the crystal's structure and ground state.", "The gap in r²SCAN+rVV10 is typically 20 to 30% too narrow, by our tests.", "With spin–orbit coupling a gap in r²SCAN+rVV10 is usually too narrow, so it needn't be nearer the real one than the gap without."], "caution": "Some of these results are doubtful; see the notes after them.", "structure": {"cell": {"a": 4.203, "c": 6.247}, "sites": [["Mg", "1a", 0, 0, 0], ["Be", "1c", 0.5, 0.5, 0.5], ["Te", "2g", 0, 0.5, 0.2847]], "relaxed_in": "r²SCAN+rVV10", "starting_structure": "a calculated one from the Alexandria database"}, "values": {"filled_shells": {"Te 5s": {"electrons_per_atom": 1.6, "centre_eV": -10.63, "lower_mark_eV": -11.2, "upper_mark_eV": -9.1}, "Te 5p": {"electrons_per_atom": 4.7, "centre_eV": -2.14, "lower_mark_eV": -4.1, "upper_mark_eV": -0.6}}, "shares_within_0.3_eV_of_the_valence_band_top_percent": {"Te 5p": 96, "the rest": 4}, "shares_within_0.3_eV_of_the_conduction_band_bottom_percent": {"Te 5s": 8, "Te 5p": 6, "the rest": 86}, "shares_of_the_highest_filled_state_percent": {"Te 5p": 97, "the rest": 3}, "shares_of_the_lowest_empty_state_percent": {"Te 5s": 12, "the rest": 88}}, "ground_state": {"method": "r²SCAN+rVV10", "program": "our DFT code", "energy_above_hull_meV_per_atom": 69, "magnetic_order": "none"}, "notes_on_the_results": {"notes": ["The rest of the states lies in shells that aren't named, such as most elements' outer s, or in no orbital, as between the atoms. At the conduction-band bottom it is so large that the named shells are a poor description. Most metals' empty p shells aren't projected on, so their neighbours' counts and shares take in part of that weight."]}, "run_times": {"this_property": ["Our DFT code, r²SCAN+rVV10 single point with density of states (4 atoms, 144 k-points, 1,521-point k-mesh for the density of states): 19 s on 4 vCPUs (AMD EPYC)."]}}